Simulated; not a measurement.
{"formula": "CuSbSe2", "space_group": "Pnma", "property": "point defect", "of": {"defect": "Se vacancy", "site": ["Se", "4c", 0.1213, 0.25, 0.3236]}, "method": {"name": "HSE06 supercell at one k-point, with the atoms held where r²SCAN+rVV10 left them after a search in PBEsol, and corrected for its size", "program": "VASP 6.6.1, with our DFT code for the band gap and the permittivities, and pydefect 0.10.1 for the correction", "known_error": "Seven anion vacancies' levels were 0.5 eV from measured ones on average."}, "notes": ["The remaining notes are on the crystal's structure and ground state.", "r²SCAN+rVV10 puts Cu's and Ag's filled d levels too high, so such a compound's gap is typically 0.6 to 1.1 eV too narrow, and can close."], "caution": "Some of these results are doubtful; see the notes after them.", "values": {"host_band_gap_eV": 1.21, "stable_charges": [2, 0], "further_charges_may_be_stable": true, "transition_levels": [{"charges": "+2/0", "above_valence_band_eV": 0.48, "below_conduction_band_eV": 0.73}]}, "structure": {"cell": {"a": 6.347, "b": 3.969, "c": 14.923}, "sites": [["Cu", "4c", 0.2462, 0.25, 0.1716], ["Sb", "4c", 0.2749, 0.25, 0.9404], ["Se", "4c", 0.1213, 0.25, 0.3236], ["Se", "4c", 0.3756, 0.25, 0.5972]], "relaxed_in": "r²SCAN+rVV10", "starting_structure": "a calculated one from the Materials Project"}, "ground_state": {"method": "r²SCAN+rVV10", "program": "our DFT code", "energy_above_hull_meV_per_atom": 0, "magnetic_order": "none"}, "notes_on_the_results": {"notes": ["Charges from +2 to 0 were calculated, in a supercell of 64 atoms whose images lie 10.2 Å apart. There, at one mean-value k-point, away from Γ, VASP relaxed eight defect structures with PBEsol, and then, with r²SCAN+rVV10, the best at each charge that the defect held. A relaxation stops, often at its first step in the second functional, once it is predicted to gain under 4 meV more in the first or 8 meV in the second, and that gain is counted. One that runs out of steps may have up to 50 meV left. The size correction (after Kumagai and Oba) uses a static permittivity of 16 to 55 by axis. Of two sites it is on the one that is lowest at a charge of +2, by 0.17 eV in PBEsol. Its other charges were started only there, and on another site its levels may differ.", "VASP then ran HSE06 on three of the defect's structures and on the perfect cell, with the atoms held. Those are the states that were stable in r²SCAN or might become so, and the hybrid hasn't tested any other charge. The valence-band top is the perfect cell's highest level, moved by r²SCAN's step from its k-point to the true top, and the gap of 1.2 eV is HSE06's by our DFT code. These values leave out spin–orbit coupling, which narrows the ground state's gap by 0.04 eV.", "As the Fermi level rises through the gap, the defect's charge goes from +2 to 0. (+2/0) lies 0.48 eV above the valence-band top and 0.73 eV below the conduction-band bottom. It takes more than one electron at once (negative U), and there the charge +1 lies 0.30 eV higher. No negative state was found to be stable in the gap.", "Counting from the valence-band top, the study from r²SCAN+rVV10's energies, in the same gap, has (+2/0) at 0.45 eV.", "At a charge of +2, its 2 nearest Cu (at first 2.39 Å away) move by 0.5 to 0.9 Å outwards, and its 2 nearest Sb (at first 2.72 Å away) move about 0.3 Å outwards. At a charge of 0, its 2 nearest Cu (at first 2.39 Å away) move by 0.6 to 0.9 Å outwards, and its 2 nearest Sb (at first 2.72 Å away) move about 0.35 Å inwards.", "No run was made at a negative charge, since the search stops where PBEsol shows no level of the defect's own for more electrons, so such a state isn't ruled out. Not every starting structure settled in the search for a distortion that traps an electron at a charge of +2, so a lower state at a charge of +1 may have been missed.", "The study in r²SCAN has these doubts, which the hybrid hasn't tested. With the Fermi level at the conduction-band bottom, Sb on Se's site and a distant vacancy of Sb together cost 2.5 eV less, so there this vacancy may turn into such a pair."]}, "run_times": {"this_property": ["Our DFT code, r²SCAN single point, 2 runs (16 atoms): 11 s (24 k-points) and 31 s (112 k-points) on 4 vCPUs (AMD EPYC).", "Our DFT code, r²SCAN single point with band energies, 3 runs (16 atoms, 72 k-points): from 9 s (bands at 32 k-points) to 17 s (bands at 95 k-points) on 16 vCPUs (AMD EPYC), summing to 36 s.", "Our DFT code, r²SCAN single point with band energies, 2 runs (16 atoms): 22 s (72 k-points, bands at 6 k-points) and 24 s (64 k-points, bands at 4 k-points) on 4 vCPUs (AMD EPYC).", "Our DFT code, HSE06 single point with band energies (16 atoms, 64 k-points, bands at 3 k-points): 3.3 min on 32 vCPUs (AMD EPYC).", "Our DFT code, HSE06 single point (16 atoms, 64 k-points): 2.2 min on 32 vCPUs (AMD EPYC).", "Our DFT code, r²SCAN DFPT Γ-point phonons, permittivity and Born charges with their ground state (16 atoms, 72 k-points, 200-point k-mesh for the density and further k-points of its own for the field's response): 6.0 min on 16 vCPUs (AMD EPYC).", "pydefect, finite-size charge corrections, 9 runs: 2 to 3 s each on 4 vCPUs, summing to 22 s.", "Its runs, timed or not, include those on the perfect crystal, and the semilocal search for the defect's structures."]}}